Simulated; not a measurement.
{"material": "amorphous SiO₂/largely crystalline HfO₂ with an oxide layer of 50% Sr and 50% Y", "family": "dipole layers between amorphous silica and largely crystalline hafnia", "design": {"dopant": "Sr", "codopant": "Y", "share": 50}, "added_cations_1e14_per_cm2": {"Sr": 3.63, "Y": 3.63}, "method": "Learned potentials made this structure. NEP89 quenched the two films, and PET-MAD relaxed them, and then, with every mass set to 25 u, melted the middle of the stack at 5000 K, held it at 3200 K for 4.5 ps, cooled it to 1400 K in 9 ps and then to 100 K, and relaxed it. r²SCAN at 500 eV (PAW, Γ point, dipole correction) then relaxed it for up to 12 steps, towards 0.12 eV/Å. Atoms tagged 0 stayed where the potentials put them, and those tagged 2 moved as one body. The undoped stacks' and crystalline oxides' values were calculated beforehand in the DFT code, with the same PAW files. A threshold shift is the vacuum step of a blank, which is the same stack with a layer of HfO₂, less this stack's.", "check_against_measurements": "This method missed its check: for six elements, differences between mean shifts were 0.32 V off, where 0.25 was allowed and predicting no change gives 0.44. That supports a large change's direction, and not its size. The other quantities are unchecked. Measured with Sr alone, in other stacks: the most negative of five caps of unknown dose (Kirsch et al., Applied Physics Letters, 2008), whose shifts were 0.25 to 0.6 V in size (Sivasubramani et al., VLSI Symposium 2007). Measured with Y alone, in other stacks: −0.14 V for 0.1 nm of its oxide, and −0.22 V for 0.7 nm (Zheng et al., IEEE Transactions on Electron Devices, 2022).", "limits": "There is no silicon channel, gate metal or fixed charge, and the layer was put at the interface by hand. The potentials have no explicit long-range electrostatics. PET-MAD's energies favour large dipoles more than r²SCAN's do, so it probably exaggerates differences between layers. The slab's free faces can set its gap. The melt's height is fixed by an assumed volume for each oxide, which the added thickness mostly repeats.", "note": "This is one small glass. Its step scatters from glass to glass by 0.6 to 1.2 V, depending on the layer, so only the mean of many is a prediction. A state's shares are as the DFT code divides it among the atoms, and another division would give other shares.", "zero_of_the_shifts": "The blank only adds HfO₂ to HfO₂, which should shift nothing, yet its vacuum step lies 0.26 ± 0.05 V from that of the stack with no layer, for an unknown cause. So the zero of these shifts is unsure by about that much, and those from the blank were mostly more negative than the measured ones.", "threshold_shift_of_all_cells_V": {"mean": -0.611, "standard_error": 0.078, "cells": 128, "mean_from_the_stack_with_no_layer": -0.346}, "r2SCAN": {"vacuum_step_hafnia_less_silica_eV": -0.581, "slab_gap_eV": 3.655, "highest_filled_state_shares": {"Si": 0.0, "O": 0.94, "Hf": 0.06, "Y": 0.0, "Sr": 0.0}, "lowest_empty_state_shares": {"Si": 0.0, "O": 0.46, "Hf": 0.54, "Y": 0.0, "Sr": 0.0}, "threshold_shift_V": -0.579, "largest_force_left_eV_per_angstrom": 0.403, "dopants": {"Sr": {"effective_coordination_number": 5.53, "oxygen_bond_angstrom": 2.574, "share_of_its_oxygens_on_Si": 0.47, "share_of_its_oxygens_on_Hf": 0.42}, "Y": {"effective_coordination_number": 5.49, "oxygen_bond_angstrom": 2.263, "share_of_its_oxygens_on_Si": 0.29, "share_of_its_oxygens_on_Hf": 0.59}}, "Si_O_Si_bridges": 43, "oxygens_on_one_Si": 10, "O_O_bonds": 0}, "structure_from_the_learned_potentials": {"cell_angstrom": [10.5, 10.5, 30.0], "elements": "Si Si O O Si O Si O Si Si O O O O O O Si O O Si O O Si O O O O O Si O O O O Si O O Si Si O O Si O Si Si O O Si Si O O O O O O Si O O O O O O O Si O O Si O Si Si O O Si O O O O O O Hf O Hf O O O Hf O O O O O O O Hf O O Hf O O O Hf O Hf Hf Hf Hf O Hf O Hf Hf O Hf O O O O O Hf O O Hf Hf O O Hf Hf O O O O O O O O O Hf Hf O O O Hf O Hf Hf O O O Y O Y Sr O Sr Y Sr O O Y O Sr O O", "tags": "010100001110000111011110010011111110011000011100010101100011100111101110222111122111211111221222111121221221211221212112212121111211122211211112111111111111111111", "positions_angstrom": [[4.026, 0.804, 6.402], [8.845, 4.497, 10.751], [7.85, 9.579, 5.556], [10.104, 7.21, 11.092], [6.425, 9.243, 6.313], [7.815, 1.216, 8.77], [9.622, 6.257, 6.231], [5.628, 2.714, 9.049], [6.245, 8.139, 11.602], [2.963, 2.439, 10.987], [1.655, 5.628, 12.069], [0.784, 2.546, 5.711], [5.471, 4.987, 5.762], [0.204, 5.222, 5.53], [9.85, 6.064, 7.85], [6.311, 7.651, 10.039], [6.96, 2.12, 9.799], [1.771, 9.9, 9.765], [6.724, 6.075, 7.823], [6.697, 6.212, 9.442], [10.274, 4.465, 9.982], [3.592, 3.813, 10.433], [2.027, 4.404, 13.079], [9.876, 7.841, 5.884], [8.093, 5.905, 5.721], [5.398, 9.53, 11.534], [2.8, 4.302, 5.65], [1.184, 4.244, 7.723], [8.769, 8.977, 16.348], [8.066, 5.816, 10.227], [1.477, 6.304, 9.493], [2.131, 1.88, 9.713], [9.728, 2.152, 13.951], [4.721, 4.034, 9.324], [5.593, 5.189, 9.979], [3.598, 0.368, 7.935], [8.024, 10.09, 8.679], [1.188, 6.752, 11.027], [7.866, 8.255, 12.159], [4.524, 2.376, 6.246], [1.084, 0.961, 6.014], [5.212, 10.276, 5.929], [9.383, 9.387, 6.126], [9.165, 8.55, 11.225], [8.96, 4.378, 15.137], [4.097, 1.39, 11.412], [1.238, 4.073, 6.112], [2.177, 0.593, 8.724], [4.113, 4.438, 7.903], [6.643, 1.253, 11.101], [6.049, 7.687, 5.915], [5.554, 7.165, 12.632], [2.629, 0.649, 5.533], [8.46, 9.35, 10.025], [9.613, 3.745, 13.794], [6.734, 9.429, 7.916], [9.28, 9.691, 7.731], [1.032, 0.646, 7.602], [7.96, 3.273, 10.264], [2.116, 2.954, 12.289], [2.03, 8.064, 11.489], [10.432, 10.447, 5.432], [4.257, 4.004, 6.345], [9.03, 4.418, 12.386], [6.225, 8.115, 18.265], [1.493, 9.613, 11.331], [10.333, 9.609, 11.743], [0.467, 5.274, 8.744], [5.438, 0.609, 11.985], [8.748, 7.86, 15.202], [2.058, 10.473, 12.526], [6.55, 6.152, 6.228], [5.396, 9.92, 23.756], [7.861, 8.501, 22.413], [2.846, 10.044, 23.869], [5.256, 7.321, 15.584], [3.652, 8.682, 17.909], [0.112, 1.352, 21.846], [2.483, 3.276, 18.335], [10.369, 10.071, 23.912], [9.697, 1.497, 23.559], [9.881, 10.149, 16.162], [0.052, 8.287, 21.82], [8.406, 2.002, 16.929], [9.464, 4.834, 23.426], [1.0, 10.01, 20.233], [9.315, 2.922, 19.642], [6.596, 6.493, 20.365], [0.771, 4.319, 17.843], [0.104, 4.898, 21.737], [2.957, 6.701, 23.797], [7.886, 4.649, 22.242], [5.087, 1.423, 19.822], [0.461, 3.16, 23.705], [8.33, 6.526, 23.887], [6.617, 10.105, 22.186], [1.304, 8.75, 14.799], [1.336, 3.136, 20.165], [5.313, 8.516, 21.643], [2.543, 7.017, 18.352], [5.425, 1.445, 21.95], [4.912, 8.88, 19.63], [4.1, 8.383, 23.307], [1.79, 3.156, 22.18], [7.599, 6.664, 18.646], [2.613, 8.41, 21.893], [1.502, 10.107, 22.263], [1.439, 1.14, 15.282], [4.152, 1.197, 23.56], [0.082, 1.338, 19.721], [1.228, 6.689, 19.964], [9.523, 8.176, 23.464], [0.27, 6.586, 23.768], [4.014, 7.023, 19.864], [2.691, 4.948, 21.952], [9.201, 6.644, 19.895], [5.678, 1.887, 24.568], [4.888, 5.209, 19.817], [6.586, 2.392, 18.662], [8.548, 3.106, 24.268], [6.826, 6.475, 22.369], [10.187, 4.688, 19.566], [7.936, 1.016, 22.838], [8.685, 5.049, 17.92], [4.22, 5.084, 23.461], [5.298, 9.041, 16.57], [6.116, 5.159, 18.233], [3.382, 5.127, 18.372], [2.509, 6.538, 16.415], [3.377, 3.161, 23.63], [3.818, 10.482, 20.053], [6.612, 10.386, 20.179], [6.193, 4.285, 15.689], [5.449, 6.913, 23.743], [2.63, 1.292, 22.038], [1.584, 6.611, 22.198], [7.316, 3.738, 17.18], [0.961, 8.281, 17.925], [5.909, 4.44, 24.247], [5.31, 4.925, 21.805], [7.509, 0.61, 18.141], [3.357, 3.092, 16.607], [10.324, 8.394, 19.531], [6.738, 2.954, 23.328], [9.18, 10.453, 19.151], [1.182, 1.527, 18.016], [3.883, 9.974, 15.559], [0.228, 10.447, 13.974], [5.531, 0.737, 13.535], [10.459, 2.388, 16.246], [7.105, 6.265, 14.259], [4.094, 3.162, 19.749], [3.545, 8.328, 13.706], [4.161, 5.143, 16.037], [0.26, 6.493, 15.699], [8.903, 8.138, 17.804], [7.329, 9.802, 16.482], [1.903, 9.874, 16.603], [5.454, 0.189, 18.04], [3.679, 1.787, 14.535], [0.68, 4.33, 14.024], [3.299, 4.624, 14.005]]}, "structure_after_r2SCAN": {"cell_angstrom": [10.5, 10.5, 30.0], "elements": "Si Si O O Si O Si O Si Si O O O O O O Si O O Si O O Si O O O O O Si O O O O Si O O Si Si O O Si O Si Si O O Si Si O O O O O O Si O O O O O O O Si O O Si O Si Si O O Si O O O O O O Hf O Hf O O O Hf O O O O O O O Hf O O Hf O O O Hf O Hf Hf Hf Hf O Hf O Hf Hf O Hf O O O O O Hf O O Hf Hf O O Hf Hf O O O O O O O O O Hf Hf O O O Hf O Hf Hf O O O Y O Y Sr O Sr Y Sr O O Y O Sr O O", "tags": "010100001110000111011110010011111110011000011100010101100011100111101110222111122111211111221222111121221221211221212112212121111211122211211112111111111111111111", "positions_angstrom": [[4.026, 0.804, 6.402], [8.807, 4.542, 10.694], [7.85, 9.579, 5.556], [10.102, 7.163, 11.023], [6.425, 9.243, 6.313], [7.815, 1.216, 8.77], [9.622, 6.257, 6.231], [5.628, 2.714, 9.049], [6.248, 8.157, 11.692], [2.971, 2.388, 10.991], [1.67, 5.62, 11.97], [0.784, 2.546, 5.711], [5.471, 4.987, 5.762], [0.204, 5.222, 5.53], [9.85, 6.064, 7.85], [6.22, 7.666, 10.112], [6.962, 2.139, 9.796], [1.823, 9.842, 9.696], [6.724, 6.075, 7.823], [6.641, 6.257, 9.449], [10.268, 4.497, 9.985], [3.583, 3.764, 10.414], [1.993, 4.447, 13.05], [9.876, 7.841, 5.884], [8.093, 5.905, 5.721], [5.558, 9.616, 11.722], [2.8, 4.302, 5.65], [1.184, 4.244, 7.723], [8.234, 9.033, 16.316], [8.036, 5.875, 10.195], [1.501, 6.321, 9.431], [2.058, 1.857, 9.746], [9.614, 2.081, 13.72], [4.717, 4.022, 9.322], [5.562, 5.198, 9.978], [3.598, 0.368, 7.935], [8.024, 10.09, 8.679], [1.19, 6.758, 10.96], [7.896, 8.203, 12.164], [4.524, 2.376, 6.246], [1.084, 0.961, 6.014], [5.212, 10.276, 5.929], [9.383, 9.387, 6.126], [9.137, 8.475, 11.155], [8.857, 4.216, 15.034], [4.085, 1.268, 11.236], [1.238, 4.073, 6.112], [2.177, 0.593, 8.724], [4.113, 4.438, 7.903], [6.656, 1.362, 11.154], [6.049, 7.687, 5.915], [5.518, 7.177, 12.699], [2.629, 0.649, 5.533], [8.378, 9.274, 9.993], [9.557, 3.689, 13.676], [6.734, 9.429, 7.916], [9.28, 9.691, 7.731], [1.032, 0.646, 7.602], [7.96, 3.33, 10.129], [2.262, 2.959, 12.369], [2.018, 8.067, 11.447], [10.432, 10.447, 5.432], [4.257, 4.004, 6.345], [8.936, 4.413, 12.319], [5.731, 8.372, 18.353], [1.482, 9.613, 11.252], [10.309, 9.575, 11.545], [0.467, 5.274, 8.744], [5.425, 0.72, 12.035], [8.238, 7.697, 15.436], [1.917, 10.563, 12.426], [6.55, 6.152, 6.228], [4.744, 10.253, 23.786], [7.21, 8.834, 22.443], [2.194, 10.377, 23.899], [4.97, 7.216, 15.704], [3.157, 8.699, 17.85], [-0.571, 1.744, 21.851], [1.878, 3.625, 18.338], [9.717, 10.405, 23.942], [9.046, 1.83, 23.589], [9.352, 10.153, 15.9], [-0.591, 8.662, 21.852], [7.844, 2.012, 17.045], [8.813, 5.168, 23.456], [0.383, 10.425, 20.242], [8.674, 3.415, 19.523], [5.982, 6.848, 20.412], [0.543, 5.202, 18.112], [-0.535, 5.227, 21.777], [2.305, 7.034, 23.826], [7.234, 4.982, 22.272], [4.442, 1.651, 19.837], [-0.191, 3.493, 23.735], [7.679, 6.86, 23.917], [5.965, 10.438, 22.216], [0.812, 8.552, 14.426], [0.705, 3.494, 20.179], [4.644, 8.833, 21.68], [1.925, 7.052, 18.387], [4.774, 1.778, 21.98], [4.272, 9.074, 19.631], [3.449, 8.716, 23.337], [1.139, 3.489, 22.21], [7.101, 6.936, 18.712], [1.962, 8.744, 21.923], [0.85, 10.44, 22.292], [1.116, 0.854, 15.306], [3.501, 1.53, 23.59], [-0.615, 1.767, 19.711], [0.634, 7.032, 20.096], [8.871, 8.509, 23.494], [-0.381, 6.92, 23.798], [3.37, 7.204, 19.919], [2.039, 5.282, 21.982], [8.622, 7.01, 19.994], [5.026, 2.22, 24.598], [4.378, 5.463, 19.881], [6.046, 2.453, 18.786], [7.896, 3.44, 24.298], [6.175, 6.808, 22.399], [9.684, 5.171, 19.645], [7.284, 1.35, 22.868], [8.307, 5.445, 17.86], [3.568, 5.417, 23.491], [4.84, 9.014, 16.549], [5.805, 5.259, 18.507], [3.11, 5.346, 18.253], [2.076, 6.825, 16.33], [2.725, 3.494, 23.66], [3.184, 10.695, 19.978], [5.932, 10.596, 20.183], [5.903, 4.313, 16.022], [4.797, 7.246, 23.773], [1.979, 1.626, 22.068], [0.932, 6.944, 22.228], [7.011, 3.844, 17.548], [0.427, 8.457, 17.969], [5.257, 4.773, 24.277], [4.688, 5.189, 21.856], [6.838, 0.629, 18.162], [2.72, 3.29, 16.609], [9.79, 8.79, 19.557], [6.086, 3.287, 23.358], [8.571, 10.767, 19.242], [0.405, 2.118, 17.987], [3.514, 9.7, 15.276], [0.016, 10.408, 13.7], [5.377, 1.118, 13.543], [9.803, 1.884, 16.058], [6.809, 6.034, 14.402], [3.462, 3.4, 19.747], [3.245, 7.728, 13.724], [3.82, 5.229, 16.161], [-0.245, 6.269, 15.798], [8.347, 8.527, 17.912], [6.791, 9.861, 16.371], [1.528, 9.402, 16.259], [4.822, 0.321, 17.92], [3.387, 1.642, 14.718], [0.593, 4.302, 13.873], [3.166, 4.938, 14.018]]}, "run_times": ["melt and quench of 2 cells with the learned potential PET-MAD, 64 runs (162 atoms): 1,998 to 7,492 s each on 4 vCPUs (AMD EPYC, Intel Xeon).", "r²SCAN relaxation, 128 runs (162 atoms): 122 to 1,138 s each on 16 vCPUs (AMD EPYC, Intel Xeon).", "HSE06 single point, 4 runs (162 atoms): 464 to 1,174 s each on 16 vCPUs (AMD EPYC, Intel Xeon)."]}